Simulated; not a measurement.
{"material": "amorphous B₀.₆Hf₀.₄O₁.₀₃N₀.₄₄ on 4H-SiC", "family": "amorphous insulators on GaN and silicon carbide", "design": {"channel": "4H-SiC", "host": "B", "guest": "Hf", "share": 0.4, "nitrogen": 0.3}, "what": "one cell of amorphous B₀.₆Hf₀.₄O₁.₀₃N₀.₄₄", "formula": "Hf20B30N22O52", "method": "Quenched from the melt with the learned potential PET-MAD, which also gave the vibrations, and relaxed with its cell in r²SCAN (our DFT code). The gap with vibrations is from one snapshot, so its difference from the gap at rest is noisy. A gap is at Γ. It passes over one filled level for every 20 anions, and up to as many empty ones that are spread over fewer than ten atoms. The optical permittivity is from r²SCAN in VASP.", "check_against_measurements": {"summary": "Barriers for holes were compared with 18 photoemission values from three groups, mostly of simple oxides on GaN. A change of insulator within one group's values was 0.63 eV off, against 1.03 eV for predicting no change, but among the metal oxides alone it was hardly better than predicting no change. Barriers for electrons failed the same check (1.6 eV off, no better than no change), and oxynitrides, the interface's own dipole and the other properties are unchecked.", "properties": {"barrier for holes": {"bar": "missed, with an error in a change of 0.63 eV, where 0.5 was allowed and predicting no change gives 1.03", "least_change_taken_as_resolved": "0.65 eV"}}, "failed": {"barrier for electrons": "an error in a change of 1.63 eV, against a bar of 0.50 and 1.60 for predicting no change"}}, "known_limit": "Against 12 measured cases on GaN and SiC, ten of this method's conduction edges were within about 0.8 eV, as often high as low. MgO's was about 3 eV too low, and that of an oxide of Al and Ti 1.5 eV too high. So a change in the barrier for electrons between insulators was no better than predicting none.", "caveats": ["By our own rule, a cell is partly crystallised if its cations' strongest Bragg peak is over half a perfect crystal's. Glassy ones have 0.15 to 0.4 of it, and some lie between.", "The hybrid's gaps of these glasses can miss those of real films by about 2 eV either way. Silica's is 9.9 eV against a measured 8.9 (Afanas'ev and Stesmans, 2000), and MgO's barriers on GaN are 2.3 eV for holes and 0.1 for electrons, against a measured 1.2 and 2.8 (Supardan and colleagues, 2019)."], "quench_ps": 14.7, "partly_crystallised": false, "density_g_cm3": 5.531, "optical_permittivity_zz": 3.575, "gap_ev": {"r2scan": 4.068, "hse06": 4.98, "dielectric_dependent_pbe0": 5.993, "dielectric_dependent_pbe0_with_vibrations": 5.759}, "cations": {"B": {"anions_around": 3.033, "median_bond_angstrom": 1.412}, "Hf": {"anions_around": 6.25, "median_bond_angstrom": 2.153}}, "largest_force_left_ev_angstrom": 0.026, "structure_from_learned_potential": {"lattice_angstrom": [[11.574, 0.0, 0.0], [0.0, 11.574, 0.0], [0.0, 0.0, 11.574]], "sites_fractional": [["B", 0.758, 0.2452, 0.8451], ["O", 0.7436, 0.5567, 0.8218], ["O", 0.4264, 0.8576, 0.5376], ["O", 0.3329, 0.9974, 0.6578], ["Hf", 0.788, 0.0646, 0.6239], ["B", 0.5131, 0.123, 0.3547], ["O", 0.0695, 0.6502, 0.7675], ["Hf", 0.0232, 0.9903, 0.5156], ["Hf", 0.9303, 0.5557, 0.8554], ["B", 0.1286, 0.9101, 0.1247], ["Hf", 0.7879, 0.8364, 0.9307], ["O", 0.1661, 0.2749, 0.1546], ["O", 0.6644, 0.95, 0.9876], ["O", 0.9138, 0.9568, 0.6586], ["O", 0.1978, 0.9757, 0.4318], ["B", 0.1227, 0.4676, 0.5484], ["B", 0.6004, 0.1446, 0.7848], ["N", 0.249, 0.5498, 0.8356], ["B", 0.9477, 0.6461, 0.0602], ["Hf", 0.4625, 0.6904, 0.6055], ["N", 0.7248, 0.1546, 0.767], ["Hf", 0.1935, 0.1881, 0.9747], ["O", 0.4476, 0.4303, 0.383], ["N", 0.3414, 0.1869, 0.1033], ["N", 0.0241, 0.1255, 0.9672], ["O", 0.6803, 0.3327, 0.8719], ["O", 0.0621, 0.8297, 0.5644], ["Hf", 0.7063, 0.493, 0.137], ["O", 0.6943, 0.8332, 0.3408], ["N", 0.0429, 0.6688, 0.133], ["Hf", 0.5911, 0.4715, 0.8423], ["N", 0.3746, 0.6699, 0.2369], ["O", 0.4435, 0.0719, 0.4371], ["B", 0.6095, 0.2746, 0.2448], ["O", 0.1843, 0.4456, 0.4346], ["O", 0.4841, 0.8503, 0.2816], ["O", 0.48, 0.91, 0.9029], ["N", 0.6049, 0.045, 0.3192], ["O", 0.3183, 0.716, 0.9665], ["B", 0.3906, 0.8993, 0.6452], ["Hf", 0.7687, 0.6831, 0.3973], ["N", 0.0164, 0.9531, 0.103], ["N", 0.8785, 0.5418, 0.0672], ["Hf", 0.6256, 0.909, 0.1689], ["B", 0.4457, 0.2681, 0.6957], ["B", 0.0908, 0.1606, 0.7228], ["Hf", 0.2543, 0.3762, 0.7402], ["B", 0.4301, 0.3377, 0.3172], ["B", 0.5182, 0.8392, 0.8148], ["Hf", 0.0149, 0.8169, 0.7216], ["O", 0.1703, 0.5934, 0.2688], ["O", 0.1476, 0.8858, 0.7951], ["O", 0.7083, 0.5765, 0.281], ["N", 0.1826, 0.8757, 0.2331], ["O", 0.6574, 0.974, 0.573], ["B", 0.5516, 0.6537, 0.0511], ["O", 0.7831, 0.8158, 0.1073], ["O", 0.2285, 0.2105, 0.3961], ["B", 0.983, 0.0109, 0.9969], ["B", 0.2767, 0.6107, 0.9398], ["O", 0.5306, 0.1895, 0.6971], ["N", 0.8226, 0.6075, 0.5553], ["O", 0.9251, 0.2175, 0.2862], ["O", 0.8629, 0.2487, 0.9009], ["B", 0.8283, 0.2663, 0.2316], ["B", 0.9202, 0.5352, 0.5906], ["O", 0.8484, 0.7568, 0.7686], ["B", 0.9186, 0.453, 0.146], ["B", 0.0704, 0.5776, 0.21], ["N", 0.5062, 0.0298, 0.0809], ["O", 0.0229, 0.9602, 0.3415], ["O", 0.1968, 0.8673, 0.035], ["O", 0.9223, 0.4871, 0.7004], ["Hf", 0.9017, 0.8815, 0.2244], ["O", 0.2336, 0.5436, 0.0314], ["Hf", 0.3213, 0.5486, 0.3582], ["O", 0.5971, 0.3696, 0.1786], ["B", 0.1426, 0.9339, 0.3329], ["B", 0.4253, 0.1091, 0.0948], ["N", 0.5779, 0.5542, 0.0009], ["Hf", 0.2298, 0.7191, 0.1431], ["Hf", 0.2896, 0.1067, 0.518], ["O", 0.6297, 0.8, 0.8068], ["O", 0.4428, 0.3683, 0.7646], ["B", 0.4623, 0.7519, 0.2176], ["O", 0.9781, 0.1568, 0.7612], ["B", 0.1689, 0.5833, 0.7415], ["B", 0.0774, 0.2478, 0.5541], ["O", 0.1727, 0.2115, 0.7902], ["B", 0.9261, 0.1905, 0.408], ["N", 0.1113, 0.1332, 0.6008], ["B", 0.2842, 0.2701, 0.1698], ["O", 0.905, 0.9566, 0.9207], ["O", 0.0181, 0.4679, 0.2165], ["N", 0.5416, 0.7479, 0.116], ["O", 0.3543, 0.6297, 0.4982], ["B", 0.1793, 0.4682, 0.9401], ["O", 0.2345, 0.3577, 0.9259], ["O", 0.7819, 0.0119, 0.2215], ["B", 0.5542, 0.0039, 0.9591], ["O", 0.6188, 0.7314, 0.5368], ["O", 0.5506, 0.0992, 0.8795], ["O", 0.557, 0.5796, 0.7047], ["N", 0.7183, 0.2127, 0.2538], ["Hf", 0.5696, 0.9097, 0.4408], ["N", 0.0082, 0.2678, 0.4566], ["O", 0.9069, 0.7457, 0.3288], ["N", 0.1947, 0.5194, 0.643], ["B", 0.7095, 0.0919, 0.274], ["O", 0.329, 0.351, 0.2471], ["O", 0.9234, 0.709, 0.9596], ["B", 0.9539, 0.1771, 0.8779], ["O", 0.281, 0.0546, 0.9236], ["O", 0.3478, 0.2551, 0.6284], ["O", 0.1213, 0.3431, 0.6091], ["N", 0.8352, 0.3679, 0.1664], ["Hf", 0.1178, 0.3211, 0.3291], ["O", 0.0133, 0.5157, 0.5205], ["Hf", 0.2892, 0.8923, 0.8852], ["Hf", 0.7213, 0.6688, 0.6851], ["N", 0.4181, 0.8128, 0.7379], ["O", 0.0598, 0.4682, 0.9246], ["N", 0.5072, 0.2374, 0.3092], ["N", 0.8726, 0.1022, 0.4744]]}, "structure_after_r2scan": {"lattice_angstrom": [[11.484, 0.163, -0.248], [0.163, 11.412, -0.065], [-0.248, -0.065, 11.541]], "sites_fractional": [["B", 0.7586, 0.2691, 0.8522], ["O", 0.7419, 0.5464, 0.8066], ["O", 0.4202, 0.8725, 0.5463], ["O", 0.3174, 0.0044, 0.6692], ["Hf", 0.7935, 0.0799, 0.6312], ["B", 0.527, 0.1217, 0.361], ["O", 0.056, 0.634, 0.7638], ["Hf", 0.0207, 0.9897, 0.5202], ["Hf", 0.927, 0.5167, 0.8496], ["B", 0.135, 0.9244, 0.1239], ["Hf", 0.7854, 0.8346, 0.9277], ["O", 0.163, 0.2829, 0.1541], ["O", 0.6663, 0.9436, 0.0003], ["O", 0.917, 0.9629, 0.6602], ["O", 0.1973, 0.9709, 0.4334], ["B", 0.1278, 0.4749, 0.543], ["B", 0.6069, 0.1458, 0.8018], ["N", 0.2463, 0.5466, 0.8377], ["B", 0.9348, 0.6362, 0.0451], ["Hf", 0.4466, 0.6961, 0.6052], ["N", 0.7291, 0.1687, 0.7843], ["Hf", 0.186, 0.1979, 0.9757], ["O", 0.4569, 0.433, 0.3854], ["N", 0.3316, 0.1756, 0.1135], ["N", 0.0092, 0.142, 0.9547], ["O", 0.6753, 0.3428, 0.8991], ["O", 0.0632, 0.8268, 0.5713], ["Hf", 0.7065, 0.4766, 0.1199], ["O", 0.6898, 0.8134, 0.3511], ["N", 0.0224, 0.6748, 0.1274], ["Hf", 0.5849, 0.4789, 0.8379], ["N", 0.372, 0.6736, 0.2353], ["O", 0.4513, 0.0772, 0.4395], ["B", 0.6185, 0.2647, 0.2419], ["O", 0.1828, 0.4501, 0.4284], ["O", 0.4807, 0.8547, 0.2901], ["O", 0.4767, 0.9168, 0.9101], ["N", 0.6208, 0.0394, 0.3331], ["O", 0.3105, 0.719, 0.9658], ["B", 0.3811, 0.9069, 0.6544], ["Hf", 0.7853, 0.6706, 0.386], ["N", 0.0252, 0.9686, 0.0889], ["N", 0.8785, 0.5241, 0.0488], ["Hf", 0.6365, 0.9025, 0.1812], ["B", 0.4491, 0.2607, 0.6974], ["B", 0.0842, 0.1717, 0.7165], ["Hf", 0.2595, 0.3764, 0.7394], ["B", 0.4407, 0.338, 0.3189], ["B", 0.5106, 0.8397, 0.8242], ["Hf", 0.0043, 0.8083, 0.7226], ["O", 0.1659, 0.5992, 0.26], ["O", 0.1343, 0.8722, 0.8125], ["O", 0.7299, 0.5628, 0.2631], ["N", 0.1568, 0.8656, 0.2368], ["O", 0.6668, 0.9804, 0.5804], ["B", 0.5497, 0.6577, 0.055], ["O", 0.797, 0.8036, 0.1052], ["O", 0.2233, 0.2076, 0.3921], ["B", 0.9784, 0.0236, 0.9845], ["B", 0.2736, 0.6111, 0.9407], ["O", 0.531, 0.1759, 0.7072], ["N", 0.8182, 0.6034, 0.5549], ["O", 0.9354, 0.2076, 0.2841], ["O", 0.8748, 0.3017, 0.8745], ["B", 0.8363, 0.2517, 0.222], ["B", 0.9194, 0.5278, 0.5871], ["O", 0.83, 0.7749, 0.7552], ["B", 0.9202, 0.4403, 0.1348], ["B", 0.0607, 0.5835, 0.2053], ["N", 0.5115, 0.0285, 0.0936], ["O", 0.0141, 0.9648, 0.3453], ["O", 0.2262, 0.8894, 0.0544], ["O", 0.9216, 0.4622, 0.6875], ["Hf", 0.9357, 0.858, 0.2095], ["O", 0.2349, 0.5454, 0.0333], ["Hf", 0.3193, 0.5473, 0.3513], ["O", 0.6015, 0.3594, 0.1733], ["B", 0.1322, 0.9318, 0.3376], ["B", 0.425, 0.1048, 0.1078], ["N", 0.5743, 0.5608, 0.9954], ["Hf", 0.228, 0.7202, 0.1388], ["Hf", 0.2925, 0.1033, 0.5141], ["O", 0.6208, 0.7938, 0.8185], ["O", 0.4483, 0.3656, 0.7626], ["B", 0.4611, 0.7565, 0.2237], ["O", 0.9685, 0.1705, 0.7465], ["B", 0.1649, 0.5815, 0.7394], ["B", 0.0786, 0.2554, 0.5514], ["O", 0.1588, 0.2307, 0.7899], ["B", 0.9258, 0.1934, 0.4097], ["N", 0.1113, 0.1379, 0.5989], ["B", 0.2823, 0.2687, 0.1754], ["O", 0.8982, 0.9589, 0.9158], ["O", 0.0136, 0.4707, 0.2142], ["N", 0.5419, 0.7483, 0.1272], ["O", 0.3425, 0.6409, 0.4859], ["B", 0.1911, 0.4607, 0.9409], ["O", 0.2605, 0.3549, 0.9313], ["O", 0.7951, 0.9894, 0.2357], ["B", 0.5573, 0.0047, 0.973], ["O", 0.6024, 0.737, 0.5457], ["O", 0.5613, 0.1025, 0.8963], ["O", 0.5446, 0.5815, 0.699], ["N", 0.7286, 0.1993, 0.2498], ["Hf", 0.5723, 0.9054, 0.4523], ["N", 0.0021, 0.2783, 0.4568], ["O", 0.9226, 0.7387, 0.3342], ["N", 0.2035, 0.5269, 0.6388], ["B", 0.7267, 0.0785, 0.2852], ["O", 0.3349, 0.3512, 0.2487], ["O", 0.9118, 0.6889, 0.9381], ["B", 0.9499, 0.2026, 0.8624], ["O", 0.2697, 0.0659, 0.9139], ["O", 0.3497, 0.2512, 0.6271], ["O", 0.1312, 0.3498, 0.6022], ["N", 0.8431, 0.3492, 0.1497], ["Hf", 0.1084, 0.3223, 0.3264], ["O", 0.014, 0.5236, 0.5189], ["Hf", 0.2852, 0.8998, 0.8871], ["Hf", 0.7132, 0.6701, 0.6785], ["N", 0.4083, 0.8164, 0.7445], ["O", 0.0717, 0.4454, 0.9235], ["N", 0.5201, 0.2355, 0.3113], ["N", 0.8708, 0.1102, 0.4781]]}, "run_times": ["r²SCAN and HSE06 on the channel's crystal in our DFT code (8 atoms): 8 s on 16 vCPUs (Intel Xeon).", "melt, quench and vibrations of the glass with PET-MAD, 6 runs (124 atoms): 1,481 to 2,968 s each on 4 vCPUs (AMD EPYC, Intel Xeon).", "r²SCAN relaxation of the glass in our DFT code, 6 runs (124 atoms): 357 to 1,011 s each on 16 vCPUs (Intel Xeon).", "levels of the glass in our DFT code, once with HSE06 and twice with dielectric-dependent PBE0, 6 runs (124 atoms): 617 to 1,499 s each on 16 vCPUs (Intel Xeon).", "melt and quench of the insulator on the channel with PET-MAD, 10 runs (290 atoms): 651 to 3,764 s each on 16 vCPUs (AMD EPYC, Intel Xeon).", "r²SCAN relaxation of the stack in our DFT code, 10 runs (386 atoms): 271 to 754 s each on 16 vCPUs (Intel Xeon)."]}